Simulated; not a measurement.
{"formula": "Mn2Ir6B", "space_group": "Fm-3m", "property": "altermagnetism and spin splitting", "method": {"name": "r²SCAN", "program": "dft", "known_error": "Its classing of a given order agreed with a second analysis for all 137 antiferromagnets in our tests, so it is as sure as the calculated order and structure."}, "notes": ["The values leave out spin–orbit coupling.", "The remaining notes are on the crystal's structure and ground state.", "r²SCAN can give a metal moments that are too large, or that the real one lacks, and can choose the wrong order."], "values": {"is_altermagnet": false, "largest_spin_moment_within_a_sphere_μB": 3.91}, "structure": {"cell": {"a": 7.885}, "sites": [["Mn", "8c", 0.25, 0.25, 0.25], ["Ir", "24e", 0.2603, 0, 0], ["B", "4a", 0, 0, 0]], "relaxed_in": "r²SCAN", "starting_structure": "a calculated one from the Alexandria database"}, "ground_state": {"method": "r²SCAN", "program": "dft", "energy_above_hull_meV_per_atom": 35, "magnetic_order": "antiferromagnetic"}, "notes_on_the_results": {"notes": ["In the calculated order, spins are opposed in 1/3 of the Mn–Mn pairs at 3.94 Å and in 2/3 at 5.58 Å. The real crystal's pattern can be another.", "It isn't an altermagnet, since a translation takes one spin's atoms to the other's, which makes the two spins' bands the same at every k-point. None of the orders that were searched is one."]}}